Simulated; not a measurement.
{"layers_of": "CuCp", "formula": "CuC5H5", "series": "Only the coverage changes.", "abbreviations": {"Cp": "cyclopentadienyl, C5H5"}, "face": "θ-CuAl₂(101)", "about": "Part of a network of reactions for the thermal atomic layer deposition of CuAl2 on itself. The slab was cut from the crystal at rev-vdW-DF2's lattice (a = 6.044, c = 4.870 Å), and is 6.3 Å thick, with its lowest 42% of atoms held and Al and Cu outermost. In rev-vdW-DF2 its surface energy is 20% above that of the lowest face that was tried, (001), at chemical potentials midway between those of the film's equilibria with its two neighbouring solids. In rev-vdW-DF2's tests of this slab with Cl, CO and an adatom, a finer k-mesh than the energies' moved an energy of adsorption by up to 0.03 eV (2.5%), a wider cell (where the site was the same) by 0.01 eV (1.1%), and more held layers by 0.11 eV (10.4%), where the percentages are of those energies' mean size. By rev-vdW-DF2's static energies this ending would take up more Al even at the film's Al-poor limit, so a lone fragment here binds to a face that would probably be partly covered. The film is taken to be this form of the crystal, though it may grow in another, or be amorphous.", "method": "Plane-wave PAW DFT in our DFT code. rev-vdW-DF2 made the structures and vibrations, from starts that learned potentials proposed, and r²SCAN+rVV10, optB88-vdW and RPBE are single points on those structures. optB88-vdW is close kin to rev-vdW-DF2, so their agreement shows little. RPBE has no dispersion, so it binds large fragments too weakly, to the slab and to each other. A star marks what is adsorbed. Energies are electronic, with no zero-point energy unless they say so. PET-MAD ran with D3 dispersion. The slab is Al48Cu24, with its lowest 30 atoms held, in a cell of 1.41 nm² by 25 Å, with a dipole correction. Its k-mesh is 2×2 shifted for structures and 3×3 shifted for energies, which are extrapolated from a Gaussian smearing of 0.2 eV. Each energy had a search for lower electronic states. rev-vdW-DF2's also tested for a magnet, and the other methods have spin only where it found one. Each layer is the lowest that was found with every copy whole and touching the slab, and with no atom of the slab over about 1.8 Å from its site. It has to repeat with the cell, so an order that doesn't fit is missed. Copies may not come within bonding distance, of about 1.25 single bonds, except by metal, Si or B atoms, or as bare P. Nothing here tests a layer against breaking up, or against a compound of the film. The cell holds only a few copies, and some counts can't pack evenly in it. So where the binding jumps, and by how much, depends on the cell as well as on the ligand. ", "known_errors": ["Against 9 binding energies of H, O and small molecules on Ru, Rh and Ir, derived from measurements, the mean absolute error was 0.33 eV (29% of the mean size) in rev-vdW-DF2, 0.49 (43%) in r²SCAN+rVV10, 0.33 (29%) in optB88-vdW and 0.29 (25%) in RPBE. In rev-vdW-DF2, all of them were too strong. RPBE's error is mostly that of NH₃ and two alkanes, which it binds too weakly or not at all. In rev-vdW-DF2, 7 differences between them of over 0.2 eV (0.61 on average) were 25% off, and 100% had the right sign. So rev-vdW-DF2 missed our pass mark (0.2 eV and 25%, with differences under 50% off and 85% right in sign). Trends between faces are barely tested. No measured case had a halogen, a precursor or a large ligand, or was on Mo or a compound.", "Against the 7 densest layers seen in vacuum on Ru and Rh, the mean absolute error was 0.10 of a layer (17% of the mean size) in rev-vdW-DF2, 0.14 (23%) in r²SCAN+rVV10, 0.10 (17%) in optB88-vdW and 0.08 (14%) in RPBE. Ours end where one more molecule binds by under 30 kT, partly at assumed temperatures, and Cl's and Br's were 56% and 31% too dense in rev-vdW-DF2, though slow sticking may limit the measured ones. Against 2 measured falls of binding with coverage on Ru, the mean absolute error was 0.18 eV (41% of the mean size) in rev-vdW-DF2, 0.15 (34%) in r²SCAN+rVV10, 0.18 (40%) in optB88-vdW and 0.07 (16%) in RPBE. So rev-vdW-DF2 met our pass mark (20% in the layers, and 0.2 eV and 50% in the falls). No measured case was of a large ligand, or on Mo or a compound.", "For 42 random fragments and faces, a search twice as long from another seed differed by 0.010 eV a copy on average over 216 counts (4% of their mean change with coverage), and 0.24 at worst, where no atom of the slab had moved by over 0.8 Å. Where one had, it was 0.037 eV a copy on average over 69 counts (11% of their mean change with coverage), and 0.23 at worst.", "In 54 random cases with no spin in the narrower cells, VASP's r²SCAN+rVV10 gave the changes in a copy's mean energy with coverage within 0.011 eV of this program's on average (2.4% of their mean size), and 0.05 eV at worst."], "search": "At each count the learned potential PET-MAD began 64 to 96 relaxations, of ordered and random arrangements and of changes to the lowest. Another learned potential also ranked the lowest, with short anneals. DFT relaxed up to 5 of each count, and a lower one may exist.", "reaction": "Cu(solid) + 5 CH4(g) → Cu(Cp)* + 7.5 H2(g)", "how_to_read": "A further copy's energy is the mean for those added since the row before. Structures have z from the clean slab's highest atom, and leave out H. Distances between copies leave out H.", "clean_face_in_rev-vdW-DF2": {"sides_Å": [[12.09, 0.0], [-3.02, 11.64]], "repeats_of_its_smallest_cell": 6, "work_function_eV": 4.6, "highest_atoms_Å": "Cu -0.02 5.92 -2.20; Cu 6.03 5.92 -2.20; Cu 3.01 2.04 -2.20; Cu 9.05 2.04 -2.20; Cu 9.05 9.81 -2.20; Cu 3.01 9.81 -2.20; Al 10.03 4.37 -1.84; Al 3.99 4.37 -1.84; Al 0.96 0.49 -1.84; Al 7.01 0.49 -1.84; Al 7.01 8.26 -1.84; Al 0.96 8.26 -1.84; Al 2.02 5.88 -0.70; Al 8.06 5.88 -0.70; Al 5.04 2.00 -0.70; Al 11.09 1.99 -0.70; Al -1.00 9.76 -0.70; Al 5.04 9.76 -0.70; Cu 0.02 4.31 -0.32; Cu 6.06 4.31 -0.31; Cu 3.04 0.43 -0.31; Cu 9.08 0.42 -0.32; Cu 9.08 8.19 -0.32; Cu 3.04 8.19 -0.32; Al 4.68 6.40 0.00; Al -1.36 6.40 0.00; Al 7.71 2.52 0.00; Al 1.66 2.52 0.00; Al 1.66 10.29 0.00; Al 7.71 10.28 0.00"}, "layers": [{"copies": 1, "per_nm²": 0.7, "each_further_copy_eV": {"rev-vdW-DF2": 5.1, "r²SCAN+rVV10": 5.6, "optB88-vdW": 5.1, "RPBE": 6.44, "range": "1.34 eV, 24% of their mean size (0.50 eV without RPBE)", "signs": "agree"}, "in_rev-vdW-DF2": {"copies_by_their_bonds": {"C to 1 Al; Cu to 5 Al and 1 Cu": 1}, "bonds_to_the_slab_Å": {"Cu–Al": "2.40 to 2.66", "Cu–Cu": "2.57", "C–Al": "2.15"}, "mean_bader_charge_e": -1.33, "work_function_eV": 4.22, "largest_move_of_a_slab_atom_Å": 0.21, "structure_Å": "Cu 9.68 3.94 0.28; C 9.94 2.80 2.35; C 9.92 1.38 2.25; C 8.59 0.96 2.11; C 7.74 2.12 2.09; C 8.61 3.27 2.26"}}, {"copies": 2, "per_nm²": 1.4, "each_further_copy_eV": {"rev-vdW-DF2": 5.22, "r²SCAN+rVV10": 5.77, "optB88-vdW": 5.18, "RPBE": 6.66, "range": "1.48 eV, 26% of their mean size (0.59 eV without RPBE)", "signs": "agree"}, "mean_of_all_copies_eV": {"rev-vdW-DF2": 5.16, "r²SCAN+rVV10": 5.68, "optB88-vdW": 5.14, "RPBE": 6.55}, "in_rev-vdW-DF2": {"copies_by_their_bonds": {"C to 1 Al; Cu to 5 Al and 1 Cu": 2}, "bonds_to_the_slab_Å": {"Cu–Al": "2.42 to 2.68", "Cu–Cu": "2.52 to 2.53", "C–Al": "2.16"}, "to_the_nearest_other_copy_Å": "3.90", "mean_bader_charge_e": -1.33, "work_function_eV": 4.04, "largest_move_of_a_slab_atom_Å": 0.22, "structure_Å": "Cu 3.58 4.00 0.30; C 3.84 2.85 2.41; C 3.86 1.43 2.32; C 2.54 0.97 2.16; C 1.66 2.11 2.12; C 2.50 3.29 2.29; Cu 9.64 4.01 0.32; C 9.93 2.81 2.43; C 9.86 1.39 2.36; C 8.52 1.01 2.19; C 7.71 2.20 2.12; C 8.62 3.33 2.29"}}, {"copies": 3, "per_nm²": 2.1, "each_further_copy_eV": {"rev-vdW-DF2": 5.62, "r²SCAN+rVV10": 6.48, "optB88-vdW": 5.52, "RPBE": 6.66, "range": "1.14 eV, 19% of their mean size (0.96 eV without RPBE)", "signs": "agree"}, "mean_of_all_copies_eV": {"rev-vdW-DF2": 5.31, "r²SCAN+rVV10": 5.95, "optB88-vdW": 5.26, "RPBE": 6.59}, "in_rev-vdW-DF2": {"copies_by_their_bonds": {"C to 1 Al; Cu to 5 Al and 1 Cu": 3}, "bonds_to_the_slab_Å": {"Cu–Al": "2.43 to 2.83", "Cu–Cu": "2.58 to 2.59", "C–Al": "2.20 to 2.24"}, "to_the_nearest_other_copy_Å": "3.77 to 4.05", "mean_bader_charge_e": -1.34, "work_function_eV": 4.12, "largest_move_of_a_slab_atom_Å": 0.26, "structure_Å": "Cu 0.51 8.05 0.40; C -2.23 6.89 2.69; C -1.81 8.19 2.97; C -0.41 8.26 2.77; C 0.06 7.00 2.31; C -1.11 6.12 2.23; Cu 0.57 0.38 0.48; C 1.14 3.14 2.78; C 0.23 2.13 3.05; C 0.82 0.87 2.70; C 2.13 1.13 2.22; C 2.32 2.57 2.20; Cu 6.59 0.36 0.46; C 6.97 3.07 2.78; C 6.24 1.91 2.97; C 7.06 0.78 2.61; C 8.33 1.29 2.23; C 8.27 2.72 2.26"}}, {"copies": 4, "per_nm²": 2.8, "each_further_copy_eV": {"rev-vdW-DF2": 5.27, "r²SCAN+rVV10": 5.78, "optB88-vdW": 5.19, "RPBE": 6.99, "range": "1.80 eV, 31% of their mean size (0.59 eV without RPBE)", "signs": "agree"}, "mean_of_all_copies_eV": {"rev-vdW-DF2": 5.3, "r²SCAN+rVV10": 5.91, "optB88-vdW": 5.25, "RPBE": 6.69}, "in_rev-vdW-DF2": {"copies_by_their_bonds": {"C to 1 Al; Cu to 5 Al and 1 Cu": 3, "C to 1 Al (×2); Cu to 5 Al and 1 Cu": 1}, "bonds_to_the_slab_Å": {"Cu–Al": "2.40 to 2.85", "Cu–Cu": "2.56 to 2.65", "C–Al": "2.18 to 2.53"}, "to_the_nearest_other_copy_Å": "3.50 to 3.70", "mean_bader_charge_e": -1.4, "work_function_eV": 4.04, "largest_move_of_a_slab_atom_Å": 0.31, "structure_Å": "Cu 3.42 11.91 0.35; C 2.92 12.09 2.74; C 3.24 10.79 2.27; C 2.02 9.98 2.35; C 1.02 10.83 2.92; C 1.55 12.11 3.11; Cu 9.66 11.77 0.30; C 9.53 10.87 2.39; C 9.83 9.48 2.28; C 8.63 8.77 2.15; C 7.54 9.71 2.20; C 8.11 11.00 2.39; Cu 9.60 3.91 0.34; C 10.25 3.76 2.59; C 9.68 5.03 2.35; C 10.78 6.00 2.24; C 11.99 5.25 2.50; C 11.67 3.92 2.68; Cu 3.57 4.26 0.50; C 3.34 6.37 3.25; C 4.42 7.14 2.83; C 5.38 6.29 2.18; C 4.87 4.92 2.33; C 3.61 5.00 2.96"}}, {"copies": 5, "per_nm²": 3.6, "each_further_copy_eV": {"rev-vdW-DF2": 6.36, "r²SCAN+rVV10": 7.15, "optB88-vdW": 6.17, "RPBE": 8.01, "range": "1.84 eV, 27% of their mean size (0.98 eV without RPBE)", "signs": "agree"}, "mean_of_all_copies_eV": {"rev-vdW-DF2": 5.51, "r²SCAN+rVV10": 6.16, "optB88-vdW": 5.43, "RPBE": 6.95}, "in_rev-vdW-DF2": {"copies_by_their_bonds": {"C to 1 Al; Cu to 5 Al and 1 Cu": 4, "Cu to 2 Al and 1 Cu": 1}, "bonds_to_the_slab_Å": {"Cu–Al": "2.36 to 2.77", "Cu–Cu": "2.52 to 2.62", "C–Al": "2.13 to 2.33"}, "to_the_nearest_other_copy_Å": "3.25 to 3.42", "mean_bader_charge_e": -1.25, "work_function_eV": 4.38, "largest_move_of_a_slab_atom_Å": 0.53, "structure_Å": "Cu 6.37 7.83 0.22; C 5.38 7.60 3.01; C 6.28 6.80 2.25; C 5.64 5.52 2.06; C 4.36 5.58 2.67; C 4.22 6.86 3.26; Cu 0.61 7.73 0.20; C 0.91 6.64 2.23; C 0.77 5.22 2.14; C -0.59 4.91 2.05; C -1.34 6.14 2.05; C -0.37 7.21 2.18; Cu 3.42 11.82 0.28; C 1.17 11.96 3.05; C 2.44 12.41 2.68; C 3.26 11.28 2.35; C 2.43 10.10 2.54; C 1.16 10.54 2.99; Cu 9.59 11.55 0.29; C 8.71 11.41 2.35; C 9.92 10.90 2.88; C 9.66 9.65 3.47; C 8.30 9.36 3.34; C 7.67 10.41 2.62; Cu 9.21 2.01 1.75; C 9.42 1.31 4.33; C 8.04 1.57 4.49; C 7.76 2.83 3.93; C 8.96 3.38 3.42; C 10.02 2.43 3.67"}}, {"copies": 6, "per_nm²": 4.3, "each_further_copy_eV": {"rev-vdW-DF2": 6.38, "r²SCAN+rVV10": 6.98, "optB88-vdW": 6.23, "RPBE": 8.25, "range": "2.02 eV, 29% of their mean size (0.75 eV without RPBE)", "signs": "agree"}, "mean_of_all_copies_eV": {"rev-vdW-DF2": 5.66, "r²SCAN+rVV10": 6.29, "optB88-vdW": 5.56, "RPBE": 7.17}, "in_rev-vdW-DF2": {"copies_by_their_bonds": {"Cu to 2 Al and 1 Cu": 3, "C to 1 Al; C to 1 Cu; Cu to 5 Al and 2 Cu": 1, "C to 1 Al (×2); Cu to 5 Al and 2 Cu": 1, "C to 1 Al; C to 1 Cu; Cu to 5 Al and 1 Cu": 1}, "bonds_to_the_slab_Å": {"Cu–Al": "2.36 to 2.73", "Cu–Cu": "2.45 to 2.83", "C–Al": "2.13 to 2.52", "C–Cu": "2.29 to 2.36"}, "to_the_nearest_other_copy_Å": "3.08 to 3.28", "mean_bader_charge_e": -1.03, "work_function_eV": 4.6, "largest_move_of_a_slab_atom_Å": 0.55, "structure_Å": "Cu 3.53 11.56 0.11; C 4.07 10.37 2.02; C 3.97 8.95 1.87; C 2.61 8.60 1.90; C 1.82 9.80 2.02; C 2.77 10.90 2.11; Cu 0.06 5.69 1.78; C 0.37 6.97 3.61; C 1.17 5.78 3.59; C 0.29 4.67 3.80; C -1.02 5.18 3.97; C -0.98 6.58 3.85; Cu 9.40 3.75 0.13; C 7.98 1.43 3.35; C 7.66 2.55 2.56; C 8.92 3.21 2.21; C 9.96 2.40 2.74; C 9.38 1.32 3.42; Cu 3.20 1.64 1.71; C 2.55 0.42 4.64; C 1.87 1.55 4.16; C 2.82 2.45 3.59; C 4.11 1.82 3.70; C 3.92 0.57 4.36; Cu 9.64 11.74 0.25; C 10.13 10.50 2.16; C 10.03 9.09 1.99; C 8.67 8.74 1.96; C 7.88 9.95 2.06; C 8.83 11.04 2.21; Cu 6.09 5.73 1.81; C 4.96 6.47 3.72; C 5.20 5.16 4.20; C 6.59 4.93 4.20; C 7.24 6.10 3.71; C 6.23 7.07 3.44"}}, {"copies": 7, "per_nm²": 5.0, "each_further_copy_eV": {"rev-vdW-DF2": 7.79, "r²SCAN+rVV10": 8.77, "optB88-vdW": 7.66, "RPBE": 9.52, "range": "1.86 eV, 22% of their mean size (1.11 eV without RPBE)", "signs": "agree"}, "mean_of_all_copies_eV": {"rev-vdW-DF2": 5.96, "r²SCAN+rVV10": 6.65, "optB88-vdW": 5.86, "RPBE": 7.5}, "in_rev-vdW-DF2": {"copies_by_their_bonds": {"Cu to 2 Al and 1 Cu": 2, "Cu to 5 Al and 1 Cu": 1, "C to 1 Al; Cu to 5 Al and 1 Cu": 1, "C to 1 Al; C to 1 Cu; Cu to 5 Al and 1 Cu": 1, "Cu to 1 Al and 1 Cu": 1, "C to 1 Al; Cu to 2 Al and 1 Cu": 1}, "bonds_to_the_slab_Å": {"Cu–Al": "2.40 to 2.88", "Cu–Cu": "2.43 to 2.67", "C–Al": "2.15 to 2.43", "C–Cu": "2.30"}, "to_the_nearest_other_copy_Å": "2.16 to 3.14", "contacts_of_bonding_length_between_copies": {"Cu–Cu": 4, "C–Cu": 2}, "mean_bader_charge_e": -0.81, "work_function_eV": 4.73, "largest_move_of_a_slab_atom_Å": 0.37, "structure_Å": "Cu 3.25 1.52 1.85; C 2.22 2.99 5.04; C 2.00 3.14 3.68; C 3.29 3.20 3.01; C 4.28 3.16 4.06; C 3.63 3.01 5.28; Cu 3.70 12.21 0.55; C 3.66 12.28 2.90; C 4.91 12.03 3.52; C 5.29 10.69 3.23; C 4.29 10.09 2.48; C 3.24 11.05 2.24; Cu 6.57 8.00 0.41; C 4.32 6.20 3.03; C 4.90 7.26 3.71; C 6.19 7.48 3.18; C 6.43 6.59 2.12; C 5.22 5.74 2.00; Cu 0.68 8.27 0.43; C 0.95 6.89 2.18; C 1.00 5.49 1.94; C -0.31 4.99 1.86; C -1.23 6.10 1.99; C -0.42 7.27 2.23; Cu 8.49 1.81 1.99; C 10.07 3.06 3.99; C 9.37 2.99 5.19; C 8.03 3.42 4.97; C 7.89 3.75 3.62; C 9.15 3.51 2.96; Cu 7.65 12.34 1.58; C 8.50 10.01 4.18; C 8.66 11.41 4.24; C 9.10 11.88 2.99; C 9.19 10.72 2.10; C 8.83 9.57 2.89; Cu 0.10 10.56 1.71; C 0.98 9.35 4.32; C 1.93 10.16 4.95; C 1.54 11.51 4.82; C 0.33 11.57 4.10; C -0.03 10.20 3.75"}}], "denser_layers": "With 8 copies PET-MAD's relaxations left no such layer: a copy broke up (26 starts); a copy rose out of contact with the slab (20 starts); two copies came within bonding distance (12 starts); one of the slab's atoms left its site (6 starts). DFT didn't try that count. So the last row is where the search ended, and a real layer may saturate before or after it.", "unevenness": "In rev-vdW-DF2 these counts lie above patches of a thinner and a denser layer: 3 (0.18 eV a cell). Either the copies gather into islands, or the cell or the search missed a lower arrangement.", "lower_structures": ["In rev-vdW-DF2, with 3 in the cell, a start in which a copy broke up ended 0.31 eV a cell lower, so that layer is at best metastable.", "In rev-vdW-DF2, with 4 in the cell, a start in which a copy broke up ended 0.18 eV a cell lower, so that layer is at best metastable."], "whether_the_methods_agree_on_further_copies": {"margin_eV": 0.05, "on_each_member's_sign": {"agree": 7, "disagree": 0}, "on_each_pair's_order": {"agree": 17, "disagree": 2, "too_close_to_tell": 2}}, "run_times": ["a search for a fragment's layers with the learned potential PET-MAD (160 atoms): 6,379 s on 16 vCPUs (Intel Xeon).", "anneals by molecular dynamics, and relaxations with a learned potential, and not DFT, 7 runs (83 to 149 atoms): 97 to 130 s each on one shared H100.", "relaxations with a learned potential, and not DFT, 7 runs (83 to 149 atoms): 2 to 3 s each on one shared H100.", "rev-vdW-DF2 relaxation of a slab in our DFT code, 30 runs (72 to 149 atoms): 30 to 2,769 s each on 16 vCPUs (AMD EPYC, Intel Xeon).", "rev-vdW-DF2 single point on a slab in our DFT code, with a search for lower electronic states, 9 runs (72 to 149 atoms): 18 to 682 s each on 16 vCPUs (AMD EPYC, Intel Xeon).", "r²SCAN+rVV10 single point on a slab in our DFT code, with a search for lower electronic states, 8 runs (72 to 149 atoms): 154 to 377 s each on 16 vCPUs (AMD EPYC, Intel Xeon).", "optB88-vdW single point on a slab in our DFT code, with a search for lower electronic states, 8 runs (72 to 149 atoms): 32 to 166 s each on 16 vCPUs (AMD EPYC, Intel Xeon).", "RPBE single point on a slab in our DFT code, with a search for lower electronic states, 8 runs (72 to 149 atoms): 27 to 141 s each on 16 vCPUs (AMD EPYC, Intel Xeon)."]}